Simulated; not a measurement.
{"formula": "Ca3PuTe4", "space_group": "P4/mmm", "property": "orbital make-up of the electronic states", "method": {"name": "r²SCAN+rVV10, with Löwdin's projections of the states", "program": "our DFT code", "known_error": "In our tests on 61 crystals, our DFT code and VASP agreed within 0.05 eV on a centre and 1 point on a share nine times in ten, but another choice of orbitals often changes a share by 10 to 60% of itself, and typically moves a centre by 0.1 eV, or by 0.3 for an early metal's d and 0.7 for a metal's p."}, "notes": ["Our DFT code projects the states on free atoms' orbitals, made orthogonal by Löwdin's method, and our own script averages over energy, so counts and shares are approximate.", "A shell's centre is the mean energy of the middle 80% of its filled states, over all its element's atoms, and its marks are the means around their 10% and 90% points. Its count includes its share of the bonds, so a formally empty shell has one too.", "Energies are from the Fermi level, and states are counted down to −12 eV, or −17 for Pu 6d, Te 5s and Te 5p. A shell may have gaps between its marks, so its centre is a mean and needn't be a level. Weight in a distant band can pull a mark far out, and the centre too.", "In reality the 5f states of Pu are much changed by spin–orbit coupling and by correlation, which are left out, so their figures are only a rough guide.", "Densities of states are of both spins, and are converged to about 5%, except beside narrow peaks and in dips. Those at the Fermi level are averaged over about 0.1 eV, so beside a steep edge they take in its tail.", "The rest of the states lies in shells that aren't named, such as most elements' outer s, or in no orbital, as between the atoms. Most metals' empty p shells aren't projected on, so their neighbours' counts and shares take in part of that weight.", "The empty d shell of Ca is projected on for the shares, and not for the counts.", "The d shells of Ca and Pu are wide enough to take in part of the neighbours' states, so their weight in the filled states and at the Fermi level can be too high.", "These states are calculated without spin–orbit coupling, which would split Te 5p.", "The remaining notes are on the crystal's structure and ground state.", "A partly filled 5f shell has several states in r²SCAN, and a calculation can end in one that is up to 0.1 eV per atom above the lowest, with another gap and another ranking of the magnetic orders. In our tests, r²SCAN's volumes for metals with moments on plutonium ran from 6% too small to 10% too large.", "The ground state's moments on plutonium are the spins alone, without the orbital moments that spin–orbit coupling brings. The real moments on plutonium, and their order, may be quite different, and in many such metals they vanish.", "DFT can miss strong correlation in the 5f bands of plutonium, so the real states at the Fermi level may be quite different.", "r²SCAN+rVV10 can give a metal moments that are too large, or that the real one lacks, and can choose the wrong order."], "caution": "The crystal's structure or ground state is in some doubt; see the notes after the results.", "structure": {"cell": {"a": 4.478, "c": 12.74}, "sites": [["Ca", "1a", 0, 0, 0], ["Ca", "2h", 0.5, 0.5, 0.2492], ["Pu", "1b", 0, 0, 0.5], ["Te", "1c", 0.5, 0.5, 0], ["Te", "1d", 0.5, 0.5, 0.5], ["Te", "2g", 0, 0, 0.2482]], "relaxed_in": "r²SCAN+rVV10", "starting_structure": "a calculated one from the Alexandria database"}, "values": {"filled_shells": {"Pu 6d": {"electrons_per_atom": 2.1, "centre_eV": null, "lower_mark_eV": null, "upper_mark_eV": -0.9}, "Pu 5f": {"electrons_per_atom": 5.7, "centre_eV": -0.63, "lower_mark_eV": -1.5, "upper_mark_eV": -0.2}, "Te 5s": {"electrons_per_atom": 1.7, "centre_eV": -11.98, "lower_mark_eV": -12.3, "upper_mark_eV": -11.8}, "Te 5p": {"electrons_per_atom": 5.1, "centre_eV": -3.57, "lower_mark_eV": -4.7, "upper_mark_eV": -2.7}}, "states_at_the_fermi_level_per_eV_per_atom": 0.2, "mean_states_per_eV_per_atom_in_ranges_from_the_fermi_level": {"−1.5 to 0 eV": 0.5, "−0.3 to 0 eV": 0.46, "0 to 0.3 eV": 0.18, "0 to 1.5 eV": 0.42}, "shares_at_the_fermi_level_percent": {"Pu 5f": 63, "Pu 6d": 17, "Ca 3d": 15, "Te 5p": 3, "the rest": 2}, "states_at_the_fermi_level_per_eV_per_atom_of_its_element": {"Ca 3d": 0.078, "Pu 6d": 0.27, "Pu 5f": 0.99, "Te 5s": 0.0, "Te 5p": 0.014}}, "ground_state": {"method": "r²SCAN+rVV10", "program": "our DFT code", "energy_above_hull_meV_per_atom": 14, "magnetic_order": "antiferromagnetic", "kind_of_order_is_decided_in_this_method": false}, "notes_on_the_results": {"notes": ["Part of Pu 6d lies far down, among the s bands, which pull its lower mark down to −12.0 eV, and can pull its centre too, which comes out at −4.63 eV, so neither is given as a value.", "Within 1.5 eV of the Fermi level the density of states, per eV and atom and averaged over about 0.1 eV, is highest (1.81) at −0.35 eV. It stays above half of that from −0.47 to −0.23 eV. Unaveraged, it is under 0.002, as in a gap or a very light band, from about −1.98 to −1.23 eV.", "The remaining notes are on the crystal's structure and ground state.", "The magnetic order is undecided, since the lowest states are too close to rank with confidence.", "Spin–orbit coupling takes the ground state's density of states at the Fermi level from 0.20 to 0.85 per eV per atom. So large a change may come from a sharp peak, and is then unreliable."]}, "run_times": {"this_property": ["Our DFT code, r²SCAN+rVV10 single point with density of states, 2 runs (16 atoms, 192 k-points, 675-point k-mesh for the density of states, spin-polarised): 1.9 to 2.0 min each on 16 vCPUs (Intel Xeon).", "Of these, the runs added for the analysis of the shells (methods run: r²SCAN+rVV10) used 31 vCPU-minutes.", "Of these, the runs added for the analysis of the Fermi level (methods run: r²SCAN+rVV10) used 30 vCPU-minutes.", "A calculation may also rest on runs that weren't added for it."]}}